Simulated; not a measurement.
{"film": "amorphous In–Ga–Zn oxide (In:Ga:Zn = 1:3:6)", "defect": "one added H", "method": "Plane-wave PAW DFT in VASP 6.6.1, with the potentials In_d, Ga_d_GW, Zn, O and H, at 450 eV, in a periodic amorphous cell of about 72 metal atoms, made self-consistent at the one k-point (¼, ¼, ¼). Each run begins with a rough one in PBEsol, which in a charged cell gives a BRMIX warning, as it starts from neutral atoms. Every run is a single point at a structure that r²SCAN relaxed in our DFT code, in a cell that a learned potential had quenched. A defect's structure is a minimum from a search about one site. It needn't be the lowest there, nor its charge the stable one. The cell has one defect for about 100 O, and a uniform background cancels any charge. Its O are matched to the perfect film's by the least movement, which also names any vacant site, and a distance from the defect is from the nearest of that site and its H. r²SCAN and LAK are meta-GGAs, and HSE06 is a screened hybrid. A quadrupole coupling, as NMR sees it, is C_Q = eQV_zz/h, where V_zz is the largest principal value in size of the electric field gradient at the nucleus, with the atoms at rest and no spin. η is that tensor's asymmetry, from 0 to 1, and near 1 the sign of C_Q means little. Q is 2.85783 for ²H, −25.58 for ¹⁷O, 772 for ¹¹⁵In, 107 for ⁷¹Ga and 122 for ⁶⁷Zn, in mb (Pyykkö, Mol. Phys. 116, 1328, 2018), the last good to 8%. The cores are frozen, so their polarisation is left out. The atoms described are any H, any hydroxyl's O, the nearest metal to any H on metal and, where electrons are trapped, the nearby metal or pair of metals whose spheres gain most s electrons in r²SCAN. Beside an H, those must also match the metals that hold the electrons in our DFT code. If that leaves no O or no metal, the most changed one is added, which is that within 4 Å whose 1s level the defect moves most, up or down. In, Ga and Zn count as bonded to O within 2.65, 2.35 and 2.5 Å, and to H within 2.45, 2.2 and 2.25, and H to O within 1.3.", "film's_making": "The film is modelled by 8 cubic, periodic and stoichiometric cells of 154 atoms, with no surface and no hydrogen of their own. A learned potential cooled each from a melt, at 10 K/ps from 1,900 to 700 K, at no pressure. r²SCAN relaxed the cells to zero pressure, though a cube keeps a shear stress of about 1 GPa, and aged them: it put a vacancy (neutral, and +2) or a proton at each O, or a hydride beside each metal atom, relaxed, undid that and relaxed again, and kept any form that was over 0.04 eV lower with no O–O or metal–metal bond. A wider search can still find lower ones. A sputtered or ALD film isn't made so, and its structure may differ.", "known_errors": "Against PySCF's r²SCAN with all electrons in 11 small molecules, the gradients at In, Ga and Zn were on average 10 to 12% too small with the usual potentials, and 2 to 4% with semicore ones, which free the next s and p shells. With either they were about 4% too small at O, and 3% too large at H. In four cells of amorphous InGaZnO₄, semicore potentials raised In's by 10%, Ga's by 9% and Zn's by 4%. No value here is corrected for that. In five defects' cells with the usual potentials, a cutoff of 600 eV or four k-points moved an element's in r²SCAN by under 1% on average. No larger cell was tried, and no second code has repeated a film.", "lab_check": "Against seven measured couplings of Zn, Ga and O in crystalline oxides and hydroxides, r²SCAN's median miss was 20%, which misses our bar of 15%, LAK's 20% and HSE06's 18%. r²SCAN's were 20 to 26% too small at three Ga, 43% at the one Zn, and up to 17% too large at three O. With semicore potentials, which we tried afterwards, its median miss was 18%. We found none at In or H, or in a film.", "series": "Quadrupole couplings: added H atoms in amorphous In–Ga–Zn oxide (In:Ga:Zn = 1:3:6)", "cell": {"name": "cell 7, site 73", "atoms_with_no_defect": "In7 Ga21 Zn42 O84", "side_Å": 12.59, "film's_density_g/cm³": 5.44}, "charge": "−1", "hydrogen_is": "H on metal", "atoms_within_4_Å_of_the_defect_or_described_below,_by_their_numbers_in_this_cell,_xyz_in_Å": "H 154: 0.00 0.00 0.00; Ga 14: 0.98 -0.36 -1.19; Ga 12: -1.67 -1.01 0.11; O 143: -1.81 0.06 1.60; O 134: 2.28 0.88 -0.76; O 96: -0.65 -2.52 -0.04; O 89: -2.27 -0.10 -1.48; O 150: 0.37 -0.05 -2.89; Ga 19: -0.48 -0.13 2.89; O 126: 1.67 -2.08 -1.27; O 103: 0.72 1.29 2.58; In 5: 2.33 1.43 1.22; O 93: -0.98 2.95 1.08; Zn 64: 0.75 -3.00 1.20; O 111: 0.28 -1.83 2.94; Zn 58: -2.71 1.86 1.23; Zn 47: -2.42 1.92 -1.81; O 124: -0.82 3.06 -1.95; Zn 53: 0.08 -3.31 -1.69; In 6: -1.54 -0.88 -3.33; O 151: -3.32 -1.93 0.23", "about_this_form": ["This form came from a search for H on metal, which usually isn't the lowest at this charge: in r²SCAN a hydroxyl beside a metal–metal bond is often lower."], "nuclei": [{"nucleus": "²H of atom 154", "is": "an H on metal", "neighbours_(and_how_many_O_each_metal_has)": "Ga at 1.58 Å (3 O), Ga at 1.96 Å (4 O); nearest O at 2.42 and 2.56 Å", "C_Q_MHz": {"r²SCAN": 0.069, "LAK": 0.072, "HSE06": 0.07}, "η": {"r²SCAN": 0.34, "LAK": 0.34, "HSE06": 0.36}}, {"nucleus": "¹⁷O of atom 96", "is": "the most changed O within 4 Å", "neighbours_(and_how_many_O_each_metal_has)": "Ga at 1.83 Å (4 O), Zn at 1.93 Å (4 O), Zn at 1.98 Å (4 O)", "from_the_defect_Å": 2.61, "in_the_perfect_film": "Ga at 1.84 Å (4 O), Ga at 1.86 Å (4 O), Zn at 1.99 Å (4 O)", "moved_from_there_Å": 1.25, "in_the_perfect_film_in_r²SCAN": {"C_Q_MHz": 5.18, "η": 0.23}, "C_Q_MHz": {"r²SCAN": 5.78, "LAK": 5.49, "HSE06": 5.84}, "η": {"r²SCAN": 0.37, "LAK": 0.35, "HSE06": 0.41}}, {"nucleus": "⁷¹Ga of atom 14", "is": "the nearest metal to an H on metal", "neighbours": "O at 1.83, 1.85 and 1.85 Å; H at 1.58 Å; nearest metal Zn at 2.95 Å", "from_the_defect_Å": 1.58, "in_the_perfect_film": "O at 1.82, 1.82, 1.84 and 1.86 Å; nearest metal Zn at 2.92 Å", "moved_from_there_Å": 0.44, "in_the_perfect_film_in_r²SCAN": {"C_Q_MHz": 10.8, "η": 0.67}, "C_Q_MHz": {"r²SCAN": -13.1, "LAK": -12.9, "HSE06": -13.2}, "η": {"r²SCAN": 0.78, "LAK": 0.8, "HSE06": 0.82}}], "other_atoms_within_4_Å": {"columns": "the atom (and its neighbours), its distance from the defect in Å, C_Q in MHz in the perfect film in r²SCAN, the same here in r²SCAN, LAK and HSE06, and η here in r²SCAN", "rows": ["Ga 12 (4 O and 1 H, was 4 O) 1.96 12.0 -15.3 -15.4 -16.2 0.46", "O 143 (Ga2Zn) 2.42 5.14 5.68 5.37 5.84 0.30", "O 134 (InGaZn) 2.56 5.41 5.13 4.67 5.41 0.42", "O 89 (InGaZn2) 2.71 3.17 2.78 2.64 2.88 0.80", "O 150 (InGaZn) 2.91 5.01 4.76 4.41 4.98 0.07", "Ga 19 (4 O) 2.93 -7.4 -6.7 -6.6 -6.8 0.79", "O 126 (GaZn2) 2.95 3.16 3.82 3.59 4.01 0.42", "O 103 (InGa2) 2.97 5.71 5.90 5.50 6.11 0.32", "In 5 (4 O) 2.99 -132 -168 -166 -177 0.27", "O 93 (Ga2Zn) 3.29 5.40 5.55 5.15 5.74 0.45", "Zn 64 (4 O) 3.31 23.8 -32.2 -32.7 -33.5 0.85", "O 111 (Ga2Zn) 3.47 5.60 5.74 5.31 5.98 0.60", "Zn 58 (4 O) 3.51 27.5 26.3 26.7 26.5 0.41", "Zn 47 (4 O) 3.58 9.2 9.4 9.3 9.8 0.55", "O 124 (GaZn2) 3.72 5.30 5.46 5.05 5.66 0.65", "Zn 53 (4 O) 3.72 -23.5 -15.9 -16.2 -16.5 0.45", "In 6 (5 O) 3.78 167 -149 -148 -158 0.52", "O 151 (InGaZn2) 3.85 2.69 2.31 2.17 2.40 0.61"]}, "run_times": ["r²SCAN ground state, with core levels and field gradients, in VASP, 2 runs (154 to 155 atoms): 504 to 630 s each on 16 vCPUs (AMD EPYC).", "LAK ground state, with core levels and field gradients, in VASP (155 atoms): 566 s on 16 vCPUs (Intel Xeon).", "HSE06 ground state, with core levels and field gradients, in VASP (155 atoms): 3,285 s on 16 vCPUs (AMD EPYC)."]}